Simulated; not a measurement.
{"formula": "KNaLaNbO5", "space_group": "P4/nmm", "property": "effective masses", "method": {"name": "r²SCAN without spin–orbit coupling or phonons, as the bare bands' conductivity masses, averaged over each edge's carriers at 300 K", "program": "The DFT code and BoltzTraP2 26.3.1", "known_error": "In our tests against HSE06 with spin–orbit coupling, r²SCAN's mean masses were 8% off for the electrons of 12 semiconductors and 13% off for the holes of nine, which were mostly too light."}, "notes": ["A carrier's mass is the harmonic mean over directions.", "The distance to the next band is the least at one k-point, among the states within 0.1 eV of the edge.", "Values are capped at 50 mₑ. A heavier mass is only rough, and the interpolation's noise can make it far too light.", "The remaining notes are on the crystal's structure and ground state.", "In a wide-gap oxide of Ti, V, Nb, Ta, Mo or W, the gap in r²SCAN is typically 0 to 15% below the measured edge of absorption, by our tests."], "structure": {"origin_choice": 2, "cell": {"a": 5.796, "c": 8.271}, "sites": [["K", "2a", 0.75, 0.25, 0], ["Na", "2c", 0.25, 0.25, 0.2413], ["La", "2b", 0.75, 0.25, 0.5], ["Nb", "2c", 0.25, 0.25, 0.747], ["O", "2c", 0.25, 0.25, 0.9686], ["O", "8j", 0.0216, 0.0216, 0.6762]], "relaxed_in": "r²SCAN", "starting_structure": "a measured one from the Crystallography Open Database"}, "values": {"electron_mass_mₑ": 0.97, "electron_masses_by_direction_mₑ": {"in the ab plane": 0.87, "along c": 1.3}, "electron_density_of_states_mass_mₑ": 0.97, "effective_density_of_conduction_states_at_300_K_per_cm3": 2.4e+19, "conduction_bottom_at": "Z", "distance_to_the_next_conduction_band_eV": 0.42, "hole_mass_mₑ": 2.5, "hole_masses_by_direction_mₑ": {"in the ab plane": 1.7, "along c": "over 50"}, "hole_density_of_states_mass_mₑ": 11, "effective_density_of_valence_states_at_300_K_per_cm3": 8.6e+20, "valence_top_at": "R", "distance_to_the_next_valence_band_eV": 0.0}, "ground_state": {"method": "r²SCAN", "program": "dft", "energy_above_hull_meV_per_atom": 0, "magnetic_order": "none"}, "notes_on_the_results": {"notes": ["Holes, whose edge lies at R: 1.67 mₑ in the ab plane and 2200 along c, with a harmonic mean of 2.50. Their density-of-states mass, with all bands and valleys, is 10.6 mₑ. Two bands meet at the edge."]}, "run_times": {"this_property": ["r²SCAN single point with band energies (18 atoms, 36 k-points, bands at 30 k-points): 13 s on 4 vCPUs (AMD EPYC).", "r²SCAN single point with band energies, 4 runs (18 atoms, 36 k-points): from 12 s (bands at 211 k-points) to 18 s (bands at 320 k-points) on 16 vCPUs (AMD EPYC), summing to 61 s.", "BoltzTraP2, band interpolation and Boltzmann transport (18 atoms, 8 bands, 441 irreducible k-points): 5 s on 4 vCPUs (Intel Xeon).", "Together these used 17 vCPU-minutes."]}}